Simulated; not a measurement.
{"material": "amorphous Hf₅₆Zr₁₉Ta₁₆Al₉ oxide", "family": "amorphous high-κ oxides", "design": {"base": "Hf", "second": "Ta", "second_percent": 16, "third": "Zr", "third_percent": 19, "fourth": "Al", "fourth_percent": 9, "nitrogen": 0}, "nominal_atomic_percent": {"Al": 2.97, "Hf": 18.45, "O": 67.05, "Ta": 5.27, "Zr": 6.26}, "method": "One cell of this glass, which learned potentials quenched from the melt and DFT then relaxed. One cell's values scatter about the glass's. Springs kept the hot anions from pairing. So fast a quench leaves more disorder than a real glass has, and the composition may really crystallise or unmix. VASP then calculated the cells in r²SCAN+rVV10 at one k-point, without spin. A cell counts as relaxed if no force is over 0.15 eV/Å. A learned potential proposes how the ions follow a strain or a field, and directions in which it slides are pinned. That can leave one cell's modulus a fifth too high. The moduli are Voigt's averages, an upper bound. Neighbours are counted within 1.32 times the cation's usual distance to its three nearest anions, and their means are over the cations. The mean bond length averages each kind of bond's median. The formation energy is from the elements' crystals and molecules, whose runs had their own cutoff and k-meshes, with no correction. The electrons' responses are plain r²SCAN's. The spectrum is of independent electrons on a finer mesh, with the empty bands raised by HSE06's shift. Tauc's line is fitted where α is 30,000 to 200,000 per cm, and no gap is given where it ends well below the cells' lowest transitions. The index is at 633 nm, from ε∞ in a finite field, with that spectrum's dispersion.", "check_against_measurements": {"summary": "Against measurements on dense films and bulk glasses of oxides and oxynitrides, this method's mean error, and its root-mean-square error in a change, were: density 1% low and 5% (45 cases); Young's modulus 18% low and 21% (29 cases); index 1% high and 3% (34 cases); dielectric constant κ 3% low and 37% (76 cases); Tauc gap 13% low and 23% (31 cases, and 1 with no value). Over amorphous materials of all sorts, they were 1% high and 2% for 50 bond lengths, and 1% high and 13% for 53 coordination numbers. No formation energy or thermal conductivity was compared.", "properties": {"density": {"bar": "met", "least_change_taken_as_resolved": "12%"}, "Young's modulus": {"bar": "missed, with an error in a change of 21% (23% among films), against a bar of 11% and 64% for predicting no change", "least_change_taken_as_resolved": "26%"}, "refractive index": {"bar": "missed, with an error in a change of 4.1% among films, against a bar of 3.5% and 19% for predicting no change", "least_change_taken_as_resolved": "7%"}, "dielectric constant κ": {"bar": "missed, with an error in a change of 37% (45% among films), against a bar of 15% and 90% for predicting no change", "least_change_taken_as_resolved": "57%"}, "Tauc gap": {"bar": "missed, with an error in a change of 23%, against a bar of 9% and 39% for predicting no change", "least_change_taken_as_resolved": "26%"}, "mean bond length": {"bar": "missed, with an error in a change of 2.7% among films, against a bar of 2% and 22% for predicting no change", "least_change_taken_as_resolved": "4%"}, "mean coordination number": {"bar": "missed, with an error in a change of 13% (15% among films), against a bar of 10% and 69% for predicting no change", "least_change_taken_as_resolved": "17%"}}}, "atoms_in_the_cell": {"Al": 3, "Hf": 18, "O": 65, "Ta": 5, "Zr": 6}, "density_g_per_cm3": 8.457, "youngs_modulus_gpa": 161.545, "mean_coordination": 6.5, "mean_bond_length_angstrom": 2.09, "formation_energy_ev_per_atom": -3.583, "static_dielectric_constant": 21.014, "refractive_index": 2.139, "tauc_gap_ev": 4.845, "bulk_modulus_gpa": 141.116, "shear_modulus_gpa": 61.696, "electronic_dielectric_constant": 4.43, "hse06_gap_between_levels_at_gamma_ev": 4.883, "failures": [], "structure_from_the_learned_potential": {"cubic_cell_side_angstrom": 10.458, "positions_angstrom": {"Al": [[2.772, 8.299, 3.07], [0.002, 7.012, 8.606], [1.335, 3.363, 1.639]], "Hf": [[5.117, 6.018, 4.485], [6.312, 0.838, 5.854], [10.061, 1.43, 10.366], [7.971, 6.817, 2.03], [10.273, 9.172, 1.777], [1.987, 9.972, 9.078], [5.534, 9.518, 3.524], [2.826, 5.668, 7.337], [5.639, 6.346, 9.855], [0.398, 5.709, 3.391], [5.816, 3.799, 7.091], [2.355, 3.101, 9.197], [5.087, 1.281, 8.995], [0.12, 1.671, 3.874], [7.379, 1.464, 1.846], [2.81, 3.529, 4.698], [2.908, 0.595, 5.676], [4.93, 8.348, 7.15]], "O": [[8.736, 0.123, 0.948], [6.031, 10.326, 1.727], [9.904, 10.204, 3.485], [0.611, 3.348, 10.387], [1.56, 4.907, 5.404], [8.458, 2.684, 0.381], [5.936, 6.754, 6.173], [3.414, 7.367, 6.134], [2.69, 5.164, 9.407], [6.259, 10.227, 9.72], [6.577, 7.883, 8.391], [1.496, 3.951, 7.607], [3.823, 9.469, 2.092], [4.134, 4.348, 3.388], [3.954, 9.371, 9.351], [4.414, 7.608, 3.572], [0.127, 6.031, 10.084], [6.363, 3.049, 2.685], [7.569, 5.799, 0.19], [0.717, 10.132, 0.181], [1.022, 6.727, 7.1], [4.657, 0.541, 4.569], [8.997, 8.085, 0.678], [8.749, 2.383, 3.142], [6.48, 1.964, 7.666], [6.807, 5.582, 3.489], [4.275, 6.755, 8.341], [4.026, 7.356, 0.491], [7.577, 4.73, 6.263], [4.382, 3.271, 8.571], [6.237, 9.181, 5.597], [4.233, 4.789, 6.016], [9.434, 2.937, 8.008], [6.483, 5.186, 8.405], [1.614, 5.266, 1.734], [7.192, 8.275, 3.258], [4.747, 0.081, 7.155], [10.317, 8.849, 5.702], [2.228, 9.546, 7.064], [2.241, 1.683, 4.048], [0.506, 1.711, 1.802], [9.643, 7.508, 3.077], [9.291, 5.57, 8.01], [3.136, 1.218, 9.526], [0.732, 0.973, 5.919], [5.11, 4.96, 0.729], [9.005, 7.969, 8.337], [1.571, 8.101, 1.75], [5.608, 2.113, 0.457], [9.483, 5.079, 4.686], [9.295, 5.146, 1.941], [3.0, 3.03, 1.068], [9.504, 2.678, 5.533], [3.424, 2.402, 6.236], [0.872, 1.272, 8.558], [8.371, 7.361, 5.771], [8.341, 0.281, 6.221], [9.026, 0.311, 8.794], [0.969, 3.628, 3.387], [6.321, 2.834, 5.279], [6.431, 7.946, 0.574], [7.18, 0.37, 3.885], [1.413, 8.001, 9.281], [1.708, 7.119, 4.103], [2.411, 9.413, 4.446]], "Ta": [[4.911, 9.147, 0.534], [1.53, 8.177, 5.751], [9.742, 1.289, 7.158], [7.691, 6.552, 7.238], [4.797, 3.443, 1.612]], "Zr": [[7.806, 3.827, 4.241], [10.178, 4.385, 6.551], [8.03, 9.179, 9.662], [8.47, 9.12, 4.712], [2.059, 6.594, 0.274], [9.138, 4.61, 10.389]]}}, "structure_relaxed_by_dft": {"cubic_cell_side_angstrom": 10.434, "positions_angstrom": {"Al": [[2.758, 8.283, 3.053], [10.433, 6.998, 8.598], [1.335, 3.346, 1.638]], "Hf": [[5.066, 6.023, 4.502], [6.324, 0.844, 5.839], [10.035, 1.441, 10.34], [7.919, 6.805, 2.017], [10.247, 9.159, 1.763], [1.993, 9.954, 9.055], [5.488, 9.509, 3.524], [2.819, 5.608, 7.302], [5.614, 6.332, 9.831], [0.363, 5.716, 3.31], [5.851, 3.801, 7.079], [2.36, 3.078, 9.171], [5.096, 1.292, 8.963], [0.126, 1.661, 3.873], [7.363, 1.467, 1.855], [2.794, 3.516, 4.689], [2.915, 0.593, 5.669], [4.872, 8.333, 7.133]], "O": [[8.716, 0.122, 0.953], [6.013, 10.315, 1.729], [9.891, 10.182, 3.476], [0.61, 3.335, 10.366], [1.594, 4.891, 5.447], [8.435, 2.681, 0.388], [5.924, 6.725, 6.177], [3.432, 7.272, 6.052], [2.711, 5.127, 9.391], [6.251, 10.22, 9.702], [6.533, 7.892, 8.366], [1.434, 3.964, 7.64], [3.794, 9.468, 2.078], [4.125, 4.365, 3.384], [3.962, 9.336, 9.298], [4.396, 7.598, 3.539], [0.134, 6.015, 10.073], [6.354, 3.051, 2.693], [7.534, 5.784, 0.189], [0.724, 10.115, 0.179], [1.022, 6.708, 7.103], [4.659, 0.6, 4.558], [8.981, 8.061, 0.667], [8.735, 2.386, 3.152], [6.508, 1.965, 7.655], [6.778, 5.599, 3.5], [4.245, 6.734, 8.309], [4.024, 7.352, 0.49], [7.619, 4.715, 6.265], [4.389, 3.262, 8.528], [6.177, 9.155, 5.574], [4.251, 4.732, 6.007], [9.4, 2.926, 8.044], [6.487, 5.195, 8.387], [1.611, 5.235, 1.715], [7.156, 8.28, 3.223], [4.737, 0.117, 7.136], [10.3, 8.811, 5.683], [2.294, 9.466, 7.047], [2.246, 1.668, 4.027], [0.503, 1.704, 1.803], [9.591, 7.514, 3.078], [9.257, 5.557, 8.041], [3.145, 1.201, 9.524], [0.734, 0.915, 5.906], [5.08, 4.952, 0.731], [8.968, 7.944, 8.31], [1.56, 8.06, 1.74], [5.598, 2.117, 0.459], [9.497, 5.056, 4.658], [9.262, 5.157, 1.916], [2.992, 3.006, 1.058], [9.511, 2.659, 5.555], [3.281, 2.408, 6.293], [0.894, 1.264, 8.525], [8.36, 7.331, 5.736], [8.327, 0.26, 6.203], [9.03, 0.295, 8.772], [0.972, 3.625, 3.392], [6.321, 2.839, 5.273], [6.417, 7.937, 0.567], [7.164, 0.371, 3.883], [1.406, 7.986, 9.261], [1.686, 7.093, 4.077], [2.431, 9.382, 4.437]], "Ta": [[4.899, 9.146, 0.53], [1.533, 8.131, 5.73], [9.728, 1.285, 7.142], [7.67, 6.576, 7.23], [4.778, 3.433, 1.628]], "Zr": [[7.794, 3.854, 4.218], [10.134, 4.394, 6.55], [8.008, 9.164, 9.654], [8.453, 9.084, 4.675], [2.072, 6.569, 0.258], [9.1, 4.599, 10.274]]}}, "run_times": ["melt and quench on the learned potential PET-MAD-S 1.6 (with VASP's single points, to correct its pressure), 6 runs (97 to 101 atoms): 5,547 to 7,593 s each on 4 vCPUs (AMD EPYC).", "r²SCAN+rVV10 relaxation in VASP, 6 runs (97 to 101 atoms): 370 to 2,360 s each on 16 vCPUs (AMD EPYC).", "r²SCAN response to a field in VASP, 4 runs (97 atoms): 1,478 to 2,136 s each on 16 vCPUs (AMD EPYC).", "r²SCAN+rVV10 force constants in VASP, 4 runs (97 atoms): 531 to 722 s each on 16 vCPUs (AMD EPYC, Intel Xeon).", "r²SCAN+rVV10 elastic constants in VASP, 6 runs (97 to 101 atoms): 627 to 1,049 s each on 16 vCPUs (AMD EPYC).", "HSE06 levels in VASP, 4 runs (97 atoms): 198 to 261 s each on 16 vCPUs (AMD EPYC, Intel Xeon).", "r²SCAN optical spectrum in VASP, 4 runs (97 atoms): 530 to 1,289 s each on 16 vCPUs (AMD EPYC)."]}